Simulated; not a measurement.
{"formula": "LiAcMn2H8", "space_group": "R-3", "property": "effective masses", "method": {"name": "r²SCAN without spin–orbit coupling or phonons, as the bare bands' conductivity masses, averaged over each edge's carriers at 300 K", "program": "The DFT code and BoltzTraP2 26.3.1"}, "notes": ["A carrier's mass is the harmonic mean over directions.", "The distance to the next band is the least at one k-point, among the states within 0.1 eV of the edge.", "Spin–orbit coupling on its heavy atoms can change the masses markedly.", "The moments are held in their order, which a real crystal may have lost at 300 K. Another order, even of nearly the same energy, can halve or double a heavy mass.", "The remaining notes are on the crystal's structure and ground state.", "r²SCAN can choose the wrong magnetic order, or give one to a crystal that really has none."], "caution": "Some of these results are doubtful; see the notes after them.", "structure": {"cell": {"a": 4.757, "c": 17.883}, "sites": [["Li", "3a", 0, 0, 0], ["Ac", "3b", 0, 0, 0.5], ["Mn", "6c", 0, 0, 0.3022], ["H", "6c", 0, 0, 0.1938], ["H", "18f", -0.0221, 0.2696, 0.3822]], "relaxed_in": "r²SCAN", "starting_structure": "a calculated one from the Alexandria database"}, "values": {"electron_mass_mₑ": 0.96, "electron_masses_by_direction_mₑ": {"in the ab plane": 0.73, "along c": 2.6}, "electron_density_of_states_mass_mₑ": 1.5, "effective_density_of_conduction_states_at_300_K_per_cm3": 4.5e+19, "distance_to_the_next_conduction_band_of_its_spin_eV": 0.0, "hole_mass_mₑ": 3.6, "hole_masses_by_direction_mₑ": {"in the ab plane": 2.6, "along c": 13}, "hole_density_of_states_mass_mₑ": 6.0, "effective_density_of_valence_states_at_300_K_per_cm3": 3.6e+20, "distance_to_the_next_valence_band_of_its_spin_eV": 0.01}, "ground_state": {"method": "r²SCAN", "program": "dft", "energy_above_hull_meV_per_atom": 43, "magnetic_order": "antiferromagnetic"}, "notes_on_the_results": {"notes": ["Two bands of one spin meet at the conduction bottom, to within 5 meV.", "The gap of these bands, 1.30 eV, is well under HSE06's, 2.32, but HSE06 can overstate the gaps of such compounds, so either may be the nearer.", "The magnetic cell is twice as large as the crystal's primitive cell. That folds the bands, so the next band can be the same one, brought from another wavevector.", "The remaining notes are on the crystal's structure and ground state.", "Without a U, the gap in r²SCAN of a compound with moments on an open d shell can be several times too narrow."], "on_the_method": {"known_error": "We have no test on magnets or on bands as narrow as its holes', whose masses depend strongly on the functional, and whose real carriers often hop as small polarons."}}, "run_times": {"this_property": ["r²SCAN single point with band energies, 5 runs (24 atoms, 200 k-points, spin-polarised): from 26 s (bands at 56 k-points) to 56 s (bands at 320 k-points) on 16 vCPUs, summing to 3.5 min.", "BoltzTraP2, band interpolation and Boltzmann transport (24 atoms, 14 bands, 498 irreducible k-points): 8 s on 4 vCPUs (Intel Xeon).", "Together these used 56 vCPU-minutes."]}}